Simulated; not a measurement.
{"formula": "LaPdZnSi2", "space_group": "I-4m2", "property": "optical response and colour of a metal", "method": {"name": "r²SCAN", "program": "dft", "known_error": "In our tests on 21 metals, its reflectance near 633 nm missed the measured one by 4 percentage points in the median, but by 19 to 28 in copper, TiN and AuAl₂, and in an earlier test by 38 in VN."}, "notes": ["The spectrum is that of independent particles, without local fields or spin–orbit coupling. The free electrons' damping isn't calculated, but taken as 0.1 eV. The transitions between bands are smeared by 0.1 eV, and their lifetimes, which would smooth peaks and dips, are left out.", "A reflectance is a flat surface's at normal incidence, and the colour is that of its mirror reflection in daylight. They and ε are means over polarisations. The film is free-standing and has that mean ε, and the sunlight is AM1.5G. The sphere is far smaller than the wavelength, and a value for a range is a mean over photon energy. The dip is the lowest clear local minimum from 390 to 750 nm, and its place is only rough.", "r²SCAN misplaces the f levels of La, so the transitions from or to them are unreliable.", "The lowest plasmon is taken as the first energy at which ε₁ rises through zero with an ε₂ under 2, or under 5 if that zero is sharp. The strongest peak of energy loss can lie far higher. Over 8 eV ε₁ often grazes zero, so the plasmon can be many eV wide, and another zero could have counted. Its energy hasn't been tested against measurement."], "values": {"unscreened_plasma_energy_of_free_electrons_eV": 4.29, "least_unscreened_plasma_energy_over_polarisations_eV": 3.95, "polarisation_of_plasmon_and_onset": "across c", "lowest_plasmon_eV": 15.1, "interband_onset_eV": 0.51, "reflectance_percent": {"450 nm": 50, "550 nm": 46, "633 nm": 48, "650 nm": 49}, "permittivity_at_633_nm": {"ε1": 3.4, "ε2": 17}, "dip_in_reflectance": {"wavelength_nm": 570, "reflectance_percent": 45}, "interband_ε2": {"0.5 eV": 0.86, "0.75 eV": 21, "1 eV": 31, "1.25 eV": 24, "1.5 eV": 21, "2 eV": 16, "3 eV": 16, "5 eV": 8.9}, "colour_CIELAB": {"L*": 74, "a*": 0, "b*": -4, "C*": 4}, "sunlight_absorbed_by_an_opaque_piece_percent": 47, "daylight_through_a_10_nm_film_percent": 26, "width_of_hyperbolic_range_eV": 0.0, "absorption_of_a_small_sphere_in_water_um2_per_um3": {"400 to 700 nm": 13, "700 to 1350 nm": 5.9}, "mean_interband_ε2_from_800_to_2500_nm": 22}, "structure": {"cell": {"a": 4.205, "c": 10.301}, "sites": [["La", "2a", 0, 0, 0], ["Pd", "2c", 0, 0.5, 0.25], ["Zn", "2d", 0, 0.5, 0.75], ["Si", "4e", 0, 0, 0.383]], "relaxed_in": "r²SCAN", "starting_structure": "a calculated one, made by putting other elements into a structure from the Materials Project or the Crystallography Open Database and relaxing it with the learned potential PET-OMat"}, "ground_state": {"method": "r²SCAN", "program": "dft", "energy_above_hull_meV_per_atom": 0, "magnetic_order": "none"}, "notes_on_the_results": {"notes": ["The free electrons' plasma energy is 4.29 eV (4.4 across c and 3.9 along c). The plasmon is given for light polarised across c, where the crystal conducts best. That polarisation's ε₁ first rises through zero at 0.66 eV, but with an ε₂ of 13 that is too damped to count as a plasmon. The lowest zero that is sharp, or has little loss, is the plasmon at 15.10 eV.", "Up to 8 eV, the mean ε₂ of the transitions between bands has local peaks of 38 at 0.9 eV, 20 at 2.5 eV and 11 at 5.4 eV. For light polarised across c, the ε₂ of the transitions between bands first reaches 1 at 0.51 eV. A clear window, in which it stays under 1 just above the plasmon, is looked for only where the plasmon lies under 5 eV.", "At 633 nm, depending on the polarisation, it reflects 46% across c and 51% along c, a contrast of 5 points.", "The absorption of a small sphere of it in water has no strong, clear peak between 0.5 and 5 eV, but rises to 47 μm² per μm³ by 5 eV. The sphere's plasmon needs ε₁ near −3.5 and a small ε₂.", "From 2.47 eV to 3.09 eV, ε₁ is negative for one polarisation and positive for another, and that is the widest of several such stretches. But to count as hyperbolic it has to be larger in size than ε₂ in both, and no such range is 0.05 eV wide. Within that stretch it comes nearest at 2.84 eV, where ε is 2.5 + 17i across c and −2.3 + 15i along c."]}, "run_times": {"this_property": ["r²SCAN single point with independent-particle optics (5 atoms, 600 k-points, 45 empty bands, k·p interpolation between the k-points): 4.9 min on 4 vCPUs (AMD EPYC)."]}}